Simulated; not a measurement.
{"material": "amorphous Al₅₀Ti₃₂Ta₁₈ oxide", "family": "amorphous high-κ oxides", "design": {"base": "Al", "second": "Ta", "second_percent": 18, "third": "Ti", "third_percent": 32, "fourth": null, "fourth_percent": 0, "nitrogen": 0}, "nominal_atomic_percent": {"Al": 17.61, "O": 64.79, "Ta": 6.34, "Ti": 11.27}, "method": "One cell of this glass, which learned potentials quenched from the melt and DFT then relaxed. One cell's values scatter about the glass's. Springs kept the hot anions from pairing. So fast a quench leaves more disorder than a real glass has, and the composition may really crystallise or unmix. VASP then calculated the cells in r²SCAN+rVV10 at one k-point, without spin. A cell counts as relaxed if no force is over 0.15 eV/Å. A learned potential proposes how the ions follow a strain or a field, and directions in which it slides are pinned. That can leave one cell's modulus a fifth too high. The moduli are Voigt's averages, an upper bound. Neighbours are counted within 1.32 times the cation's usual distance to its three nearest anions, and their means are over the cations. The mean bond length averages each kind of bond's median. The formation energy is from the elements' crystals and molecules, whose runs had their own cutoff and k-meshes, with no correction. The electrons' responses are plain r²SCAN's. The spectrum is of independent electrons on a finer mesh, with the empty bands raised by HSE06's shift. Tauc's line is fitted where α is 30,000 to 200,000 per cm, and no gap is given where it ends well below the cells' lowest transitions. The index is at 633 nm, from ε∞ in a finite field, with that spectrum's dispersion.", "check_against_measurements": {"summary": "Against measurements on dense films and bulk glasses of oxides and oxynitrides, this method's mean error, and its root-mean-square error in a change, were: density 1% low and 5% (45 cases); Young's modulus 18% low and 21% (29 cases); index 1% high and 3% (34 cases); dielectric constant κ 3% low and 37% (76 cases); Tauc gap 13% low and 23% (31 cases, and 1 with no value). Over amorphous materials of all sorts, they were 1% high and 2% for 50 bond lengths, and 1% high and 13% for 53 coordination numbers. No formation energy or thermal conductivity was compared.", "properties": {"density": {"bar": "met", "least_change_taken_as_resolved": "12%"}, "Young's modulus": {"bar": "missed, with an error in a change of 21% (23% among films), against a bar of 11% and 64% for predicting no change", "least_change_taken_as_resolved": "26%"}, "refractive index": {"bar": "missed, with an error in a change of 4.1% among films, against a bar of 3.5% and 19% for predicting no change", "least_change_taken_as_resolved": "7%"}, "dielectric constant κ": {"bar": "missed, with an error in a change of 37% (45% among films), against a bar of 15% and 90% for predicting no change", "least_change_taken_as_resolved": "57%"}, "Tauc gap": {"bar": "missed, with an error in a change of 23%, against a bar of 9% and 39% for predicting no change", "least_change_taken_as_resolved": "26%"}, "mean bond length": {"bar": "missed, with an error in a change of 2.7% among films, against a bar of 2% and 22% for predicting no change", "least_change_taken_as_resolved": "4%"}, "mean coordination number": {"bar": "missed, with an error in a change of 13% (15% among films), against a bar of 10% and 69% for predicting no change", "least_change_taken_as_resolved": "17%"}}}, "atoms_in_the_cell": {"Al": 18, "O": 64, "Ta": 6, "Ti": 11}, "density_g_per_cm3": 4.62, "youngs_modulus_gpa": 142.682, "mean_coordination": 5.2, "mean_bond_length_angstrom": 1.887, "formation_energy_ev_per_atom": -3.205, "static_dielectric_constant": 15.853, "refractive_index": 2.036, "tauc_gap_ev": 4.158, "bulk_modulus_gpa": 104.268, "shear_modulus_gpa": 56.089, "electronic_dielectric_constant": 3.979, "hse06_gap_between_levels_at_gamma_ev": 3.696, "failures": [], "structure_from_the_learned_potential": {"cubic_cell_side_angstrom": 10.405, "positions_angstrom": {"Al": [[6.955, 4.085, 1.402], [6.685, 8.055, 8.725], [2.477, 3.277, 4.605], [7.865, 5.363, 5.212], [2.204, 5.164, 2.092], [4.365, 4.03, 2.862], [4.434, 0.548, 4.63], [3.972, 3.094, 8.584], [4.896, 6.682, 1.063], [2.623, 5.852, 9.297], [0.153, 6.557, 0.617], [5.574, 5.037, 9.428], [9.704, 6.176, 3.414], [7.515, 2.283, 9.048], [7.277, 10.093, 0.281], [0.108, 9.01, 1.796], [2.754, 0.79, 6.688], [5.52, 1.954, 0.804]], "O": [[1.44, 1.933, 7.199], [8.372, 0.737, 9.497], [3.982, 5.281, 1.728], [3.053, 9.693, 9.98], [8.039, 3.914, 8.513], [4.279, 6.216, 9.754], [3.793, 6.293, 6.668], [2.51, 4.113, 8.667], [9.749, 2.026, 1.623], [7.185, 2.759, 0.283], [5.686, 3.133, 2.249], [0.723, 2.562, 4.295], [8.629, 1.798, 4.1], [0.256, 6.891, 4.798], [8.616, 7.894, 8.547], [1.178, 0.202, 5.472], [2.392, 8.316, 5.216], [0.136, 2.501, 9.569], [7.071, 9.61, 7.694], [5.836, 0.677, 9.753], [3.261, 1.777, 5.172], [4.773, 8.054, 5.029], [7.072, 3.786, 5.522], [8.234, 4.225, 2.535], [0.382, 4.852, 2.466], [1.761, 4.498, 5.711], [6.591, 8.528, 10.391], [6.777, 0.621, 1.749], [9.475, 4.689, 4.585], [4.878, 3.335, 10.032], [1.691, 8.927, 2.866], [4.282, 4.19, 4.652], [6.331, 5.504, 0.623], [2.253, 7.339, 8.351], [2.346, 9.591, 7.465], [9.823, 8.85, 6.333], [4.321, 10.176, 6.239], [8.906, 0.908, 6.513], [1.687, 5.699, 0.417], [3.955, 1.164, 1.238], [6.299, 6.186, 5.567], [8.777, 5.965, 6.593], [9.971, 7.291, 2.108], [1.08, 0.145, 1.07], [6.053, 1.215, 4.759], [4.972, 8.598, 8.109], [2.651, 3.551, 2.858], [0.262, 5.298, 8.013], [9.831, 9.651, 3.48], [5.096, 4.221, 7.744], [0.117, 10.113, 8.874], [3.906, 1.474, 7.981], [9.967, 3.347, 6.655], [6.692, 6.25, 8.538], [0.68, 8.177, 0.146], [8.933, 9.867, 1.196], [6.621, 1.771, 7.518], [3.938, 9.98, 3.297], [3.734, 8.162, 1.482], [8.018, 6.61, 3.913], [7.219, 9.31, 3.837], [2.55, 6.42, 3.35], [9.267, 5.755, 10.235], [5.474, 7.137, 2.767]], "Ta": [[0.574, 8.893, 4.818], [7.374, 1.984, 5.727], [9.772, 3.25, 2.991], [3.618, 8.209, 6.768], [8.589, 5.701, 8.506], [3.001, 10.01, 1.492]], "Ti": [[8.109, 0.154, 2.941], [10.098, 0.949, 0.042], [0.765, 3.426, 8.162], [1.669, 8.965, 9.151], [5.411, 0.177, 8.06], [9.01, 9.541, 7.804], [4.971, 5.081, 6.102], [6.426, 7.646, 4.146], [3.446, 7.903, 3.488], [0.08, 1.709, 5.851], [0.228, 5.325, 6.031]]}}, "structure_relaxed_by_dft": {"cubic_cell_side_angstrom": 10.391, "positions_angstrom": {"Al": [[6.955, 4.077, 1.387], [6.677, 8.034, 8.704], [2.474, 3.278, 4.602], [7.86, 5.35, 5.206], [2.214, 5.173, 2.084], [4.366, 4.02, 2.859], [4.424, 0.545, 4.626], [3.965, 3.08, 8.587], [4.9, 6.681, 1.053], [2.619, 5.842, 9.274], [0.151, 6.542, 0.624], [5.572, 5.027, 9.406], [9.693, 6.167, 3.405], [7.509, 2.293, 9.025], [7.258, 10.077, 0.281], [0.095, 9.007, 1.782], [2.736, 0.785, 6.677], [5.512, 1.942, 0.812]], "O": [[1.432, 1.932, 7.183], [8.343, 0.728, 9.464], [3.995, 5.285, 1.738], [3.055, 9.68, 9.961], [8.027, 3.911, 8.49], [4.273, 6.203, 9.736], [3.807, 6.272, 6.664], [2.508, 4.104, 8.653], [9.742, 2.033, 1.603], [7.178, 2.745, 0.277], [5.693, 3.13, 2.252], [0.728, 2.562, 4.286], [8.619, 1.8, 4.1], [0.258, 6.889, 4.787], [8.614, 7.872, 8.542], [1.188, 0.209, 5.454], [2.399, 8.302, 5.21], [0.116, 2.489, 9.529], [7.06, 9.583, 7.672], [5.811, 0.662, 9.752], [3.259, 1.779, 5.17], [4.783, 8.041, 5.042], [7.062, 3.782, 5.531], [8.223, 4.229, 2.531], [0.391, 4.863, 2.456], [1.765, 4.485, 5.725], [6.588, 8.504, 10.375], [6.763, 0.614, 1.753], [9.476, 4.684, 4.579], [4.866, 3.323, 10.036], [1.678, 8.931, 2.869], [4.282, 4.183, 4.648], [6.331, 5.499, 0.612], [2.255, 7.333, 8.328], [2.331, 9.583, 7.46], [9.822, 8.852, 6.326], [4.301, 10.155, 6.232], [8.889, 0.915, 6.509], [1.694, 5.699, 0.411], [3.945, 1.16, 1.26], [6.3, 6.18, 5.565], [8.781, 5.953, 6.581], [9.958, 7.293, 2.107], [1.072, 0.14, 1.052], [6.04, 1.206, 4.741], [4.961, 8.59, 8.111], [2.648, 3.556, 2.854], [0.275, 5.307, 8.008], [9.809, 9.657, 3.463], [5.092, 4.196, 7.743], [0.109, 10.109, 8.857], [3.886, 1.46, 7.979], [9.951, 3.348, 6.646], [6.673, 6.235, 8.503], [0.667, 8.162, 0.139], [8.917, 9.869, 1.182], [6.594, 1.763, 7.518], [3.928, 9.946, 3.308], [3.723, 8.147, 1.475], [8.012, 6.598, 3.907], [7.218, 9.306, 3.869], [2.541, 6.425, 3.346], [9.255, 5.722, 10.239], [5.458, 7.164, 2.771]], "Ta": [[0.587, 8.883, 4.79], [7.352, 1.974, 5.73], [9.762, 3.254, 2.976], [3.602, 8.189, 6.769], [8.588, 5.709, 8.5], [2.988, 9.988, 1.494]], "Ti": [[8.092, 0.16, 2.958], [10.065, 0.94, 0.025], [0.762, 3.423, 8.142], [1.662, 8.961, 9.139], [5.383, 0.167, 8.061], [8.99, 9.536, 7.785], [4.982, 5.059, 6.102], [6.422, 7.631, 4.158], [3.472, 7.891, 3.493], [0.076, 1.711, 5.834], [0.237, 5.338, 6.028]]}}, "run_times": ["melt and quench on the learned potential PET-MAD-S 1.6 (with VASP's single points, to correct its pressure), 6 runs (99 to 102 atoms): 6,224 to 8,237 s each on 4 vCPUs (AMD EPYC).", "r²SCAN+rVV10 relaxation in VASP, 6 runs (99 to 102 atoms): 401 to 1,193 s each on 16 vCPUs (AMD EPYC, Intel Xeon).", "r²SCAN response to a field in VASP, 4 runs (99 to 102 atoms): 717 to 2,017 s each on 16 vCPUs (AMD EPYC, Intel Xeon).", "r²SCAN+rVV10 force constants in VASP, 4 runs (99 to 102 atoms): 424 to 1,186 s each on 16 vCPUs (AMD EPYC, Intel Xeon).", "r²SCAN+rVV10 elastic constants in VASP, 6 runs (99 to 102 atoms): 927 to 1,383 s each on 16 vCPUs (AMD EPYC, Intel Xeon).", "HSE06 levels in VASP, 4 runs (99 to 102 atoms): 149 to 311 s each on 16 vCPUs (AMD EPYC, Intel Xeon).", "r²SCAN optical spectrum in VASP, 4 runs (99 to 102 atoms): 432 to 705 s each on 16 vCPUs (AMD EPYC, Intel Xeon)."]}